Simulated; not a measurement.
{"formula": "AgInTeS", "space_group": "Cc", "property": "refractive index and optical absorption", "method": {"name": "r²SCAN+rVV10 by independent particles, moved to HSE06's gap, without excitons, local fields, phonons or spin–orbit coupling", "program": "dft", "known_error": "In our tests on 54 crystals with direct gaps over 1.2 eV, it missed the refractive index measured below the gap by 3% on average, while Abbe numbers were about a quarter too high, and absorption near the edge was often only half the measured."}, "notes": ["If p, d or f levels of Te form a band edge, spin–orbit coupling mixes them, which can shrink the spread between polarisations.", "The onsets share the error of HSE06's gap. In our tests on 80 compounds of Cu or Ag, HSE06 missed the measured gap by 0.35 eV on average, and was usually too narrow.", "The remaining notes are on the crystal's structure and ground state.", "r²SCAN+rVV10 puts Cu's and Ag's filled d levels too high, so such a compound's gap is typically 0.6 to 1.1 eV too narrow, and can close."], "caution": "Some of these results are doubtful; see the notes after them.", "structure": {"cell": {"a": 8.686, "b": 8.733, "c": 7.319, "beta": 124.99}, "sites": [["Ag", "4a", 0, 0.158, 0], ["In", "4a", 0.0338, 0.3859, 0.5003], ["Te", "4a", 0.1425, 0.1167, 0.7463], ["S", "4a", 0.1462, 0.3861, 0.2535]], "relaxed_in": "r²SCAN+rVV10", "starting_structure": "a calculated one from the Open Quantum Materials Database"}, "values": {"refractive_index_at_long_wavelengths": 2.79, "electronic_permittivity": 7.76, "refractive_index_at_589_nm": 3.11, "refractive_index_at_589_nm_by_polarisation": {"at 24° from c": 3.07, "at 11° from a": 3.12, "along b": 3.15}, "birefringence_at_long_wavelengths": 0.033, "birefringence_at_589_nm": 0.084, "abbe_number": null, "onset_of_direct_absorption_at_1_per_μm_eV": 1.3, "onset_above_band_gap_eV": 0.15, "onset_of_direct_absorption_at_10_per_μm_eV": 2.33, "direct_absorption_at_589_nm_per_μm": 7.1, "efficiency_of_an_ideal_solar_cell_0.5_μm_thick_by_direct_absorption_percent": 29.6}, "ground_state": {"method": "r²SCAN+rVV10", "program": "dft", "energy_above_hull_meV_per_atom": 34, "magnetic_order": "none"}, "notes_on_the_results": {"notes": ["Every transition is moved up by 0.50 eV, which makes the least direct gap 1.15 eV, as in HSE06. That is also its band gap.", "The transition across r²SCAN+rVV10's least direct gap, at Γ, is allowed: its Kane energy 2|p|²/m is 2.3 eV, as a mean over polarisations.", "Some polarisation reaches 1 per μm at 1.17 eV, and at 1.40 eV all of them do, a spread of 0.23 eV.", "Up to 8 eV, the mean ε₂, smoothed, has peaks of 6.2 at 2.9 eV and 9.1 at 6.0 eV.", "Light of 589 nm lies above the direct gap, so the index there is the real part of a complex one, which we haven't tested and which can change fast with the wavelength. The mean index rises by 0.2654 from 656 to 486 nm, for an Abbe number of 8.0, which doesn't count, since the crystal absorbs at or near those wavelengths.", "Sunlight (AM1.5G) offers 42.3 mA/cm² above the band gap of 1.15 eV, of which a film 500 nm thick on a mirror, with no reflection at its front, absorbs 37.5. With only the radiative loss of a perfect absorber with that gap, a film's efficiency would be 29.6%.", "Spin–orbit coupling, which is left out, narrows the least direct gap by 0.08 eV, and may move the onsets by as much."]}, "run_times": {"this_property": ["HSE06 single point with band energies (8 atoms, 75 k-points, bands at 1 k-point): 2.3 min on 16 vCPUs (AMD EPYC).", "r²SCAN+rVV10 single point with independent-particle optics, 2 runs (8 atoms, 128 k-points): 42 s (1 k-point for the optics, 14 empty bands) and 20 min (41 empty bands) on 4 vCPUs (Intel Xeon).", "Together these used 2.0 vCPU-hours."]}}